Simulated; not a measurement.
{"formula": "MgGaN", "space_group": "P4/nmm", "property": "Raman spectrum", "method": {"name": "harmonic modes at Γ, from force constants by perturbation theory in r²SCAN", "program": "The DFT code, with our own scripts for the modes and their symmetries", "known_error": "In our tests on 8 metals, half of 23 measured Raman lines were met within 2.1%, but three were 13 to 15% off."}, "notes": ["Only a few kinds of bond are examined in naming a mode's motion, so it may also stretch others.", "The lines' areas aren't calculated.", "The k-points can move a metal's low modes far: in our tests a denser mesh raised one by half in one metal, and made a large imaginary one real in another."], "caution": "Some of these results are doubtful; see the notes after them.", "values": {"lines_allowed_by_symmetry": 6, "strongest_line_cm-1": null, "strongest_line_percent_of_area": null, "strongest_line_efficiency_1e-9_per_cm_per_sr": null, "total_efficiency_1e-9_per_cm_per_sr": null, "lines": [{"frequency_cm-1": 150, "symmetry": "Eg", "kinetic_energy_and_motion": "Ga 97%; shifts GaN groups"}, {"frequency_cm-1": 243, "symmetry": "Eg", "kinetic_energy_and_motion": "Mg 74%, N 23%"}, {"frequency_cm-1": 260, "symmetry": "A1g", "kinetic_energy_and_motion": "Ga 89%; shifts GaN groups"}, {"frequency_cm-1": 344, "symmetry": "Eg", "kinetic_energy_and_motion": "N 76%, Mg 24%; turns GaN groups"}, {"frequency_cm-1": 350, "symmetry": "A1g", "kinetic_energy_and_motion": "Mg 97%"}, {"frequency_cm-1": 778, "symmetry": "A1g", "kinetic_energy_and_motion": "N 91%; stretches Ga–N"}], "optical_modes_by_where_symmetry_allows_them": {"Raman": "3A1g + 3Eg", "infrared": "2A2u + 2Eu"}}, "structure": {"origin_choice": 2, "cell": {"a": 3.176, "c": 7.443}, "sites": [["Mg", "2c", 0.25, 0.25, 0.1271], ["Ga", "2c", 0.25, 0.25, 0.5909], ["N", "2c", 0.25, 0.25, 0.8401]], "relaxed_in": "r²SCAN", "starting_structure": "a guess, made by putting other elements into another crystal's structure, and relaxing or resizing it with learned potentials"}, "ground_state": {"method": "r²SCAN", "program": "dft", "energy_above_hull_meV_per_atom": 70, "magnetic_order": "none"}, "notes_on_the_results": {"notes": ["In r²SCAN the crystal has no gap, so any laser would be in resonance.", "In its harmonic spectrum, by frozen waves, a mode at Γ or on the zone's boundary is too soft, beside the calculation's noise, to be sure of its frequency or that it's real."]}, "run_times": {"this_property": ["r²SCAN DFPT Γ-point phonons with their ground state (6 atoms, 1,152 k-points): 2.7 min on 16 vCPUs (Intel Xeon)."]}}